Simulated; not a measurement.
{"formula": "NiIr2F9", "space_group": "P321", "property": "phonon spectrum", "method": {"name": "harmonic phonons by finite displacements in r²SCAN+U", "program": "The DFT code for the forces and phonopy 4.13 for the interpolation, with our own scripts for the force constants and sums", "known_error": "In our tests on crystals that r²SCAN makes magnetic metals, the highest optical frequency at Γ, without any longitudinal shift, was typically 4% from the measured one and at worst 19% (12 crystals), but it gave a stable ferromagnet (hcp Co) a large imaginary mode in two programs."}, "notes": ["The force constants are from frozen waves at 4 distinct wavevectors, on a superlattice that is at least 9 Å across.", "The electrons are smeared by 0.15 eV, which weakens any anomaly that comes from the Fermi surface.", "On a superlattice under 10 Å across the displacements may be off by 5% or more, since it has few of the long waves on which they rest.", "The sums over the modes are given whether or not the crystal survives to each temperature, and leave out anharmonicity, thermal expansion, the electrons' part and the spins' part.", "The forces are those of its calculated ferrimagnetic order at 0 K.", "The k-points can move a metal's low modes far: in our tests a denser mesh raised one by half in one metal, and made a large imaginary one real in another.", "An instability that the Fermi surface causes between the calculated wavevectors could be missed, as could a weak one to a uniform strain.", "The Debye temperature is that of a Debye spectrum with the same mean frequency, and can lie far from the usual one, which rests on the sound waves.", "The dispersion's lines are in the reciprocal axes of the conventional cell, and run from Γ up to the wave that doubles the primitive cell. A point with * is interpolated, which is least sure for the lowest branches, and can make a real mode imaginary. On a superlattice under 10 Å across, a low mode with * can be off by half or more, as one was in our test of HfVGe.", "The values leave out spin–orbit coupling.", "The remaining notes are on the crystal's structure and ground state.", "r²SCAN+U can choose the wrong magnetic order, or give one to a crystal that really has none."], "caution": "Some of these results are doubtful; see the notes after them.", "values": {"has_imaginary_modes": false, "highest_frequency_cm-1": 655, "optical_frequencies_at_gamma_cm-1": [90, 90, 119, 119, 153, 169, 169, 173, 181, 181, 197, 221, 221, 229, 235, 257, 261, 261, 291, 291, 292, 364, 364, 387, 515, 535, 535, 564, 564, 566, 573, 573, 651], "frequencies_at_zone_boundary_cm-1": {"A": [45, 45, 64, 64, 91, 99, 105, 105, 176, 183, 183, 197, 197, 207, 219, 219, 232, 243, 260, 260, 267, 280, 286, 286, 369, 369, 386, 532, 532, 543, 544, 565, 565, 573, 573, 655], "M": [61, 77, 79, 83, 95, 107, 125, 128, 153, 155, 167, 176, 188, 200, 212, 229, 239, 240, 256, 263, 270, 277, 279, 300, 374, 375, 383, 525, 530, 545, 556, 559, 569, 569, 574, 628], "L": [63, 72, 90, 94, 104, 114, 115, 138, 145, 149, 155, 171, 184, 214, 216, 224, 234, 241, 247, 258, 280, 283, 286, 293, 368, 375, 383, 527, 529, 540, 558, 559, 566, 572, 575, 628]}, "dispersion_cm-1": {"(ζ, 0, 0)": {"ζ = 0": [0, 0, 0, 90, 90, 119, 119, 153, 169, 169, 173, 181, 181, 197, 221, 221, 229, 235, 257, 261, 261, 291, 291, 292, 364, 364, 387, 515, 535, 535, 564, 564, 566, 573, 573, 651], "ζ = 1/4*": [37, 47, 65, 86, 99, 113, 115, 136, 155, 163, 171, 178, 195, 200, 213, 226, 230, 241, 259, 262, 271, 274, 288, 296, 370, 374, 380, 517, 536, 540, 560, 562, 568, 570, 572, 641], "ζ = 1/2": [61, 77, 79, 83, 95, 107, 125, 128, 153, 155, 167, 176, 188, 200, 212, 229, 239, 240, 256, 263, 270, 277, 279, 300, 374, 375, 383, 525, 530, 545, 556, 559, 569, 569, 574, 628]}, "(ζ, ζ, 0)": {"ζ = 0": [0, 0, 0, 90, 90, 119, 119, 153, 169, 169, 173, 181, 181, 197, 221, 221, 229, 235, 257, 261, 261, 291, 291, 292, 364, 364, 387, 515, 535, 535, 564, 564, 566, 573, 573, 651], "ζ = 1/3*": [50, 74, 74, 93, 111, 111, 126, 147, 147, 157, 157, 163, 196, 196, 207, 233, 233, 234, 260, 260, 265, 288, 288, 294, 372, 372, 392, 525, 525, 547, 557, 557, 567, 575, 575, 623], "ζ = 1/2": [61, 77, 79, 83, 95, 107, 125, 128, 153, 155, 167, 176, 188, 200, 212, 229, 239, 240, 256, 263, 270, 277, 279, 300, 374, 375, 383, 525, 530, 545, 556, 559, 569, 569, 574, 628]}, "(0, 0, ζ)": {"ζ = 0": [0, 0, 0, 90, 90, 119, 119, 153, 169, 169, 173, 181, 181, 197, 221, 221, 229, 235, 257, 261, 261, 291, 291, 292, 364, 364, 387, 515, 535, 535, 564, 564, 566, 573, 573, 651], "ζ = 1/4*": [27, 32, 50, 72, 85, 102, 121, 131, 172, 178, 180, 188, 191, 203, 218, 222, 224, 248, 256, 256, 271, 278, 288, 294, 365, 367, 387, 524, 533, 534, 560, 563, 566, 572, 574, 653], "ζ = 1/2": [45, 45, 64, 64, 91, 99, 105, 105, 176, 183, 183, 197, 197, 207, 219, 219, 232, 243, 260, 260, 267, 280, 286, 286, 369, 369, 386, 532, 532, 543, 544, 565, 565, 573, 573, 655]}}, "density_of_states": {"bin_width_cm-1": 40, "percent_of_modes": [1, 6, 11, 8, 11, 10, 13, 6, 0, 8, 0, 0, 0, 11, 11, 2, 1]}, "mean_frequency_cm-1": 293, "mean_frequency_by_element_cm-1": {"Ni": 186, "Ir": 191, "F": 327}, "debye_temperature_of_the_mean_frequency_K": 561, "widest_gap_cm-1": 123, "branch_groups": [{"branches": 24, "range_cm-1": [0, 300], "kinetic_energy_percent": {"F": 67, "Ir": 21, "Ni": 12}}, {"branches": 3, "range_cm-1": [363, 392], "kinetic_energy_percent": {"F": 90}}, {"branches": 8, "range_cm-1": [515, 575], "kinetic_energy_percent": {"F": 92}}, {"branches": 1, "range_cm-1": [623, 655], "kinetic_energy_percent": {"F": 93}}], "zero_point_energy_meV_per_atom": 54.4, "vibrational_free_energy_meV_per_atom": {"50 K": 54, "100 K": 52, "200 K": 39, "298 K": 19, "600 K": -83, "1000 K": -276}, "vibrational_entropy_J_per_K_mol_atoms": {"50 K": 2.1, "100 K": 7.0, "200 K": 16.5, "298 K": 24.1, "600 K": 39.7, "1000 K": 52.0}, "isochoric_heat_capacity_J_per_K_mol_atoms": {"50 K": 4.2, "100 K": 10.2, "200 K": 17.3, "298 K": 20.6, "600 K": 23.6, "1000 K": 24.5}, "isochoric_specific_heat_at_298_K_J_per_g_K": 0.402, "mean_on_site_force_constant_N_per_m": {"Ni": 137, "Ir": 696, "F": 154}, "rms_displacement_along_one_axis_at_298_K_Å": {"Ni": 0.091, "Ir": 0.073, "F": 0.118}, "rms_displacement_along_one_axis_at_0_K_Å": {"Ni": 0.044, "Ir": 0.028, "F": 0.063}, "rms_displacement_by_axis_at_298_K_Å": {"Ni": {"c": 0.092, "perpendicular to c": 0.091}, "Ir": {"c": 0.066, "perpendicular to c": 0.076}, "F": {"c": 0.123, "perpendicular to c": 0.115}}}, "structure": {"cell": {"a": 4.969, "c": 7.185}, "sites": [["Ni", "1a", 0, 0, 0], ["Ir", "2d", "1/3", "2/3", 0.3376], ["F", "3f", 0.6522, 0, 0.5], ["F", "6g", 0.0382, 0.3358, 0.1769]], "relaxed_in": "r²SCAN+U (U = 2.4 eV on Ni)", "starting_structure": "a calculated one, made by putting other elements into a structure from the Materials Project or the Crystallography Open Database and relaxing it with the learned potential PET-OMat"}, "ground_state": {"method": "r²SCAN+U", "program": "dft", "energy_above_hull_meV_per_atom": 56, "magnetic_order": "ferrimagnetic"}, "notes_on_the_results": {"notes": ["The zone's boundary is listed only where a wave doubles the cell. The softest mode there has 50% of its kinetic energy on Ir and 45% on F, and moves the atoms mostly perpendicular to c. F moves furthest.", "It's calculated as a metal, without LO–TO splitting, so if the real crystal has a gap, the top of each band of modes may be too low.", "The remaining notes are on the crystal's structure and ground state.", "The ground state's Fermi level lies about 0.2 eV below a gap of about 1.9 eV, with 1 hole between them for every 12 atoms.", "The crystal comes out as a metal with its U, which suits insulators: a U favours moments, and an order of charges or orbitals that would open a gap can be missed.", "Spin–orbit coupling takes the ground state's density of states at the Fermi level from 0.28 to 0.44 per eV per atom."]}, "run_times": {"this_property": ["r²SCAN+U single point, 59 runs (spin-polarised): from 26 s (12 atoms, 576 k-points) to 2.9 min (24 atoms, 288 k-points) on 16 vCPUs (AMD EPYC), summing to 1.8 h.", "phonopy, phonon spectrum and thermal properties from given force constants (12 atoms): 2 s on 4 vCPUs (AMD EPYC).", "phonopy, phonon density of states from given force constants (12 atoms): 2 s on 4 vCPUs (AMD EPYC).", "phonopy, phonon dispersion from given force constants (12 atoms): 2 s on 4 vCPUs (AMD EPYC).", "Together these used 28 vCPU-hours."]}}